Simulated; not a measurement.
{"fragment": "CH3C(C)(CH3)NH2", "formula": "C4H8N", "face": "Rh(111)", "about": "Part of a network of reactions for the thermal atomic layer deposition of Rh on itself. The slab was cut from the crystal at rev-vdW-DF2's lattice (a = 3.811 Å), and is 6.6 Å thick, with its lowest 50% of atoms held. In rev-vdW-DF2's tests of this slab with Cl, CO and an adatom, a finer k-mesh than the energies' moved an energy of adsorption by up to 0.01 eV (0.6%), a wider cell (where the site was the same) by 0.04 eV (2.1%), and more held layers by 0.06 eV (3.0%), where the percentages are of those energies' mean size. The clean slab has no moment in rev-vdW-DF2, but r²SCAN+rVV10 has a magnetic state that is 3 meV an atom lower, which isn't used.", "method": "Plane-wave PAW DFT. rev-vdW-DF2 made the structures and vibrations, from starts that learned potentials proposed, and r²SCAN+rVV10, optB88-vdW and RPBE are single points on those structures. optB88-vdW is close kin to rev-vdW-DF2, so their agreement shows little, and RPBE has no dispersion, so it binds large fragments too weakly. A star marks what is adsorbed. Each fragment is alone in its cell on a clean face, where a film that grows is crowded and rough. Energies are electronic, with no zero-point energy unless they say so. The slab is Rh64, with its lowest 32 atoms held, in a cell of 1.01 nm² by 25 Å, with a dipole correction. Its k-mesh is 2×2 shifted for structures and 3×3 shifted for energies, which are extrapolated from a Gaussian smearing of 0.2 eV. Each energy had a search for lower electronic states. rev-vdW-DF2's also tested for a magnet, and the other methods have spin only where it found one. Free molecules and solids were relaxed in rev-vdW-DF2 too, in cells and meshes of their own, and each method has one cutoff for them and the slab. Atoms count as bonded within 1.22 times the sum of their covalent radii plus 0.1 Å, and hollows of different stacking aren't told apart. Wavenumbers are with the slab held still, so by the reduced mass the stretch of a bond to one of its atoms is too low, by up to about half where that atom is much the lighter.", "search": "The learned potential PET-MAD relaxed 112 starts, which were made by docking it at random sites. It then tried 96 changes to the lowest. Another learned potential relaxed 144 more starts. DFT relaxed 5 of the proposed structures.", "known_errors": ["Against 9 binding energies of H, O and small molecules on Ru, Rh and Ir, derived from measurements, the mean absolute error was 0.33 eV (29% of the mean size) in rev-vdW-DF2, 0.49 (43%) in r²SCAN+rVV10, 0.33 (29%) in optB88-vdW and 0.29 (25%) in RPBE. In rev-vdW-DF2, all of them were too strong. RPBE's error is mostly that of NH₃ and two alkanes, which it binds too weakly or not at all. In rev-vdW-DF2, 7 differences between them of over 0.2 eV (0.61 on average) were 25% off, and 100% had the right sign. So rev-vdW-DF2 missed our pass mark (0.2 eV and 25%, with differences under 50% off and 85% right in sign). Trends between faces are barely tested. No measured case had a halogen, a precursor or a large ligand, or was on Mo or a compound.", "A random 75 early fragments were searched again, about three times as hard and from another seed. In rev-vdW-DF2 that found a state over 0.1 eV lower (3% of a mean formation energy) in 6 of them, by at most 0.8 eV. The larger ones among them had had about 50 to 65 starts on PET-MAD, where later ones have 112."], "first_starts_that_became_something_else_on_PET-MAD": {"CH3CC(CH3)NH2*": 3, "cyclo[C(CH3)2CNH2]*": 2, "CH3C(NH2)CCH2* + H*": 2}, "formation_energy_eV": {"reaction": "4 CH4(g) + NH3(g) → CH3C(C)(CH3)NH2* + 5.5 H2(g)", "rev-vdW-DF2": 2.14, "r²SCAN+rVV10": 2.34, "optB88-vdW": 2.19, "RPBE": 4.06, "range": "1.92 eV, 72% of their mean size (0.20 eV without RPBE)", "signs": "agree"}, "in_rev-vdW-DF2": {"bonded": "C to 3 Rh; N to 1 Rh", "bonds_to_the_slab_Å": {"C1–Rh(s)": [1.95, 1.95, 2.04], "N11–Rh(s)": [2.16]}, "own_bonds_Å": {"C1–C2": 1.52, "C2–C3": 1.52, "C2–C7": 1.52, "C2–N11": 1.51}, "bader_charge_e": -0.08, "bader_charges_e": {"C1": -0.34, "C2": 0.32, "C3": 0.01, "C7": 0.01, "N11": -0.94}, "work_function_eV": {"clean": 5.43, "with_it": 4.16}, "d_band_centre_of_the_bonded_atoms_when_clean_eV": -1.77, "largest_move_of_a_slab_atom_Å": 0.2, "wavenumbers_cm-1": "64 86 113 225 228 246 273 333 387 389 512 558 570 612 774 896 906 921 966 981 1016 1141 1194 1246 1344 1364 1416 1426 1435 1447 1545 2924 2927 2994 2996 3019 3024 3344 3439", "poses_and_their_eV_above_it_on_the_structures_mesh": [["C to 3 Rh; N to 1 Rh", 0.0], ["C to 3 Rh; N to 1 Rh", 0.06], ["C to 3 Rh; N to 1 Rh", 0.13], ["C to 3 Rh", 0.27]], "structure_Å": "C1 0.00 0.00 1.23; C2 0.00 0.51 2.66; C3 -1.25 0.10 3.43; H4 -2.16 0.41 2.90; H5 -1.28 -0.99 3.53; H6 -1.25 0.55 4.44; C7 1.28 0.17 3.41; H8 2.16 0.52 2.86; H9 1.36 -0.92 3.51; H10 1.27 0.62 4.42; N11 -0.04 1.99 2.34; H12 -0.90 2.46 2.64; H13 0.78 2.51 2.67; Rh(s) -1.41 -0.68 0.07; Rh(s) 1.40 -0.69 0.07; Rh(s) -0.01 1.75 0.19"}, "run_times": ["a search for a fragment's poses with the learned potential PET-MAD (77 atoms): 518 s on 16 vCPUs (AMD EPYC).", "relaxations with a learned potential, and not DFT (77 atoms): 17 s on one shared H100.", "rev-vdW-DF2 relaxation of a slab, 6 runs (64 to 77 atoms): 27 to 384 s each on 16 vCPUs (AMD EPYC).", "rev-vdW-DF2 single point on a slab, with a search for lower electronic states, 3 runs (64 to 77 atoms): 18 to 430 s each on 16 vCPUs (AMD EPYC).", "r²SCAN+rVV10 single point on a slab, with a search for lower electronic states, 2 runs (64 to 77 atoms): 101 to 273 s each on 16 vCPUs (AMD EPYC).", "optB88-vdW single point on a slab, with a search for lower electronic states, 2 runs (64 to 77 atoms): 40 to 59 s each on 16 vCPUs (AMD EPYC).", "RPBE single point on a slab, with a search for lower electronic states, 2 runs (64 to 77 atoms): 29 to 64 s each on 16 vCPUs (AMD EPYC).", "rev-vdW-DF2 force constants of an adsorbate by finite differences in the DFT code, 3 runs (77 atoms): 452 to 658 s each on 16 vCPUs (AMD EPYC)."]}